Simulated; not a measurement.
{"formula": "Co2GaAl", "space_group": "Fm-3m", "property": "plasma frequency and Fermi velocity", "method": {"name": "r²SCAN", "program": "The DFT code and BoltzTraP2 26.3.1", "known_error": "In our tests on 28 metals, its plasma frequencies missed the measured ones by 13% in the median and were mostly too high, most of all in the magnets Fe and FeSn, at 1.7 and 2.6 times the measured."}, "notes": ["BoltzTraP2 interpolated the bands from 540 irreducible k-points. The sums over the Fermi surface are at 300 K, without spin–orbit coupling, averaged over magnetic domains. The plasma frequency is Drude's, unscreened. All electrons are taken to have one mean free path λ, which isn't calculated. Correlations that make electrons heavier are left out.", "These are the figures of the magnetic order that is given, and can change much with that order.", "The remaining notes are on the crystal's structure and ground state.", "r²SCAN puts the magnetic metals Cr, Fe and Co too low in energy beside many of their compounds, so one that has been made can seem unstable, most of all where that element is among its competing phases.", "r²SCAN can give a metal moments that are too large, or that the real one lacks, and can choose the wrong order."], "caution": "The crystal's structure or ground state is in some doubt; see the notes after the results.", "values": {"plasma_frequency_eV": 4.27, "rms_fermi_velocity_1e5_m_per_s": 6.25, "resistivity_times_mean_free_path_1e-16_ohm_m2": 19.0}, "structure": {"cell": {"a": 5.69}, "sites": [["Co", "8c", 0.25, 0.25, 0.25], ["Ga", "4a", 0, 0, 0], ["Al", "4b", 0.5, 0.5, 0.5]], "relaxed_in": "r²SCAN", "starting_structure": "a calculated one from the Alexandria database"}, "ground_state": {"method": "r²SCAN", "program": "dft", "energy_above_hull_meV_per_atom": 2, "magnetic_order": "antiferromagnetic"}, "notes_on_the_results": {"notes": ["The remaining notes are on the crystal's structure and ground state.", "In its magnetic order, a distortion strains the crystal by up to 2.2%, which is averaged out in the structure that is given."]}, "run_times": {"this_property": ["r²SCAN single point with band energies, 5 runs (8 atoms, 972 k-points, spin-polarised): from 7 s (bands at 90 k-points) to 14 s (bands at 320 k-points) on 16 vCPUs (AMD EPYC), summing to 50 s.", "BoltzTraP2, band interpolation and Boltzmann transport, 3 runs (8 atoms, 16 bands): from 11 s (90 irreducible k-points) to 18 s (540 irreducible k-points) on 4 vCPUs (AMD EPYC), summing to 43 s.", "Together these used 16 vCPU-minutes."]}}